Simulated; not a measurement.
{"material": "amorphous SiO₂/largely crystalline HfO₂ with an oxide layer of 75% Th and 25% Mo", "family": "dipole layers between amorphous silica and largely crystalline hafnia", "design": {"dopant": "Mo", "codopant": "Th", "share": 75}, "added_cations_1e14_per_cm2": {"Mo": 1.81, "Th": 5.44}, "method": "Learned potentials made this structure. NEP89 quenched the two films, and PET-MAD relaxed them, and then, with every mass set to 25 u, melted the middle of the stack at 5000 K, held it at 3200 K for 4.5 ps, cooled it to 1400 K in 9 ps and then to 100 K, and relaxed it. r²SCAN at 500 eV (PAW, Γ point, dipole correction) then relaxed it for up to 12 steps, towards 0.12 eV/Å. Atoms tagged 0 stayed where the potentials put them, and those tagged 2 moved as one body. The undoped stacks' and crystalline oxides' values were calculated beforehand in the DFT code, with the same PAW files. A threshold shift is the vacuum step of a blank, which is the same stack with a layer of HfO₂, less this stack's.", "check_against_measurements": "This method missed its check: for six elements, differences between mean shifts were 0.32 V off, where 0.25 was allowed and predicting no change gives 0.44. That supports a large change's direction, and not its size. The other quantities are unchecked. No measured shift was compared for Mo. No measured shift was compared for Th.", "limits": "There is no silicon channel, gate metal or fixed charge, and the layer was put at the interface by hand. The potentials have no explicit long-range electrostatics. PET-MAD's energies favour large dipoles more than r²SCAN's do, so it probably exaggerates differences between layers. The slab's free faces can set its gap. The melt's height is fixed by an assumed volume for each oxide, which the added thickness mostly repeats.", "note": "This is one small glass. Its step scatters from glass to glass by 0.6 to 1.2 V, depending on the layer, so only the mean of many is a prediction. A state's shares are as the DFT code divides it among the atoms, and another division would give other shares.", "zero_of_the_shifts": "The blank only adds HfO₂ to HfO₂, which should shift nothing, yet its vacuum step lies 0.26 ± 0.05 V from that of the stack with no layer, for an unknown cause. So the zero of these shifts is unsure by about that much, and those from the blank were mostly more negative than the measured ones.", "threshold_shift_of_all_cells_V": {"mean": -0.302, "standard_error": 0.068, "cells": 125, "mean_from_the_stack_with_no_layer": -0.033}, "r2SCAN": {"vacuum_step_hafnia_less_silica_eV": -1.677, "slab_gap_eV": 2.411, "highest_filled_state_shares": {"O": 0.93, "Si": 0.02, "Hf": 0.01, "Th": 0.05, "Mo": 0.0}, "lowest_empty_state_shares": {"O": 0.35, "Si": 0.01, "Hf": 0.02, "Th": 0.01, "Mo": 0.61}, "threshold_shift_V": 0.037, "largest_force_left_eV_per_angstrom": 0.278, "dopants": {"Mo": {"effective_coordination_number": 4.12, "oxygen_bond_angstrom": 1.811, "share_of_its_oxygens_on_Si": 0.22, "share_of_its_oxygens_on_Hf": 0.33}, "Th": {"effective_coordination_number": 5.66, "oxygen_bond_angstrom": 2.335, "share_of_its_oxygens_on_Si": 0.35, "share_of_its_oxygens_on_Hf": 0.55}}, "Si_O_Si_bridges": 42, "oxygens_on_one_Si": 12, "O_O_bonds": 0}, "HSE06_on_that_structure": {"vacuum_step_hafnia_less_silica_eV": -1.787, "slab_gap_eV": 3.488}, "structure_from_the_learned_potentials": {"cell_angstrom": [10.5, 10.5, 30.0], "elements": "O O Si O Si O Si O O O O Si O Si O O Si O O O O O O Si O O O O Si O O O Si Si Si O O Si O O Si O Si O O Si Si O O Si O Si Si O Si Si O O O O O O O O O O O Si O O Si Si O O Hf Hf O O O Hf Hf O O O O Hf Hf O Hf O Hf Hf O O O O O O O Hf Hf O O O O O O O O O Hf Hf O O O Hf Hf O O Hf O Hf O O O O Hf O Hf Hf O Hf Hf O O O O O Hf O Hf O O O O O Th O O O O O O O O O Th Th Mo O O Th O O Th Th Mo O O O", "tags": "00001100111011010101000000110000100001011011001110101111010001100100101011122122111212212221211121221111211112211212122221222111222112221212122111111111111111111111111111", "positions_angstrom": [[2.664, 7.051, 7.551], [5.564, 3.476, 8.022], [6.219, 0.589, 7.052], [2.446, 10.055, 8.962], [2.01, 6.88, 14.928], [7.003, 9.893, 10.473], [6.163, 3.412, 6.521], [1.375, 8.033, 5.518], [5.16, 2.453, 12.91], [7.175, 8.12, 12.466], [10.343, 7.737, 12.163], [8.824, 4.387, 7.34], [5.6, 5.943, 12.509], [5.664, 2.82, 11.388], [7.292, 1.156, 8.164], [1.135, 5.711, 11.108], [5.41, 6.345, 6.028], [3.924, 6.836, 10.028], [6.736, 7.254, 5.719], [10.469, 10.128, 10.076], [0.376, 8.959, 7.769], [8.032, 5.595, 8.02], [9.531, 3.603, 8.58], [0.558, 3.048, 8.602], [3.46, 4.846, 8.6], [6.916, 9.828, 6.318], [1.023, 8.034, 15.51], [4.501, 3.641, 10.549], [0.179, 8.973, 6.171], [4.008, 6.889, 5.334], [3.392, 2.081, 8.622], [5.607, 4.732, 5.704], [0.598, 2.952, 11.626], [7.649, 8.38, 6.51], [3.836, 6.4, 8.478], [9.908, 4.815, 6.199], [5.872, 1.86, 6.055], [9.712, 0.476, 11.196], [5.21, 6.528, 7.627], [1.346, 7.984, 10.02], [8.241, 4.12, 12.454], [7.77, 8.082, 8.12], [6.91, 6.625, 11.837], [9.509, 6.848, 9.79], [9.162, 8.438, 5.872], [3.307, 0.58, 8.0], [8.071, 6.814, 9.071], [8.822, 10.139, 12.267], [3.633, 4.684, 14.15], [0.934, 4.253, 6.094], [6.936, 6.68, 10.226], [4.21, 3.451, 8.886], [7.233, 0.875, 9.775], [5.916, 1.6, 10.379], [1.039, 9.307, 9.186], [7.259, 9.702, 12.09], [0.987, 2.714, 5.472], [1.842, 3.475, 12.487], [1.383, 4.032, 7.623], [1.86, 5.415, 5.46], [4.829, 0.07, 7.748], [1.078, 2.992, 10.091], [8.631, 1.414, 10.392], [2.594, 0.757, 6.545], [7.766, 3.491, 6.54], [0.276, 1.391, 11.985], [0.278, 0.039, 5.664], [2.464, 6.873, 5.931], [6.303, 0.042, 13.109], [0.528, 1.597, 7.853], [0.284, 7.03, 10.788], [1.073, 1.298, 6.324], [10.439, 3.68, 20.984], [2.491, 0.163, 20.642], [6.222, 7.13, 19.58], [2.594, 8.785, 24.245], [1.123, 8.788, 22.852], [0.986, 10.468, 17.207], [9.094, 8.796, 22.645], [2.596, 1.783, 24.245], [8.946, 1.983, 20.533], [2.517, 5.442, 18.981], [4.995, 8.682, 19.007], [1.448, 0.036, 24.666], [0.863, 5.709, 14.576], [2.595, 5.281, 24.243], [0.011, 3.534, 23.13], [2.446, 1.771, 18.699], [7.848, 5.286, 24.229], [3.893, 7.033, 24.615], [5.258, 7.035, 23.139], [9.074, 5.258, 20.471], [3.892, 0.034, 24.62], [0.062, 2.102, 15.199], [2.397, 3.656, 17.04], [10.289, 7.071, 20.934], [9.094, 1.785, 22.647], [9.224, 7.147, 16.654], [1.126, 5.283, 22.846], [5.256, 0.035, 23.142], [3.84, 5.042, 20.591], [7.708, 6.794, 20.864], [4.923, 3.52, 16.62], [2.19, 8.557, 19.229], [3.84, 8.789, 22.659], [7.046, 3.66, 11.429], [8.327, 0.766, 17.119], [10.409, 1.908, 19.088], [7.618, 0.698, 20.021], [6.37, 8.786, 22.846], [5.259, 3.534, 23.139], [9.064, 8.653, 20.544], [10.17, 10.472, 20.946], [6.372, 1.783, 22.853], [4.999, 3.471, 21.006], [0.013, 7.035, 23.128], [1.165, 3.568, 19.185], [9.145, 7.038, 24.597], [6.702, 0.033, 24.664], [7.847, 8.786, 24.231], [9.098, 5.287, 22.644], [9.936, 0.458, 16.084], [1.448, 3.535, 24.666], [9.143, 0.038, 24.608], [3.844, 1.782, 22.659], [10.163, 8.915, 18.866], [1.0, 0.062, 19.218], [7.546, 8.664, 19.248], [7.85, 1.784, 24.235], [0.01, 0.038, 23.132], [3.892, 3.53, 24.615], [3.722, 1.978, 17.027], [3.85, 1.737, 20.438], [6.372, 5.286, 22.845], [6.703, 3.538, 24.66], [1.45, 7.032, 24.66], [4.697, 7.033, 21.025], [9.143, 3.537, 24.6], [3.722, 8.992, 20.52], [3.844, 5.281, 22.659], [3.939, 5.188, 17.348], [1.126, 1.786, 22.85], [6.704, 7.037, 24.659], [4.98, 0.058, 21.01], [9.725, 3.718, 12.01], [5.059, 5.461, 19.008], [6.618, 10.484, 18.214], [5.54, 6.033, 16.339], [10.366, 5.192, 18.805], [8.224, 5.771, 12.348], [2.72, 6.474, 16.372], [7.954, 3.662, 20.234], [7.439, 6.064, 18.228], [7.575, 6.298, 14.885], [5.185, 0.55, 15.848], [9.286, 9.54, 14.9], [0.874, 7.246, 17.983], [1.598, 3.524, 14.738], [4.772, 0.794, 14.086], [6.776, 8.489, 16.653], [2.827, 7.186, 13.585], [3.206, 5.737, 11.881], [2.536, 3.445, 20.623], [3.353, 1.909, 14.937], [5.78, 4.587, 14.554], [9.597, 7.574, 14.171], [7.416, 6.888, 16.621], [3.696, 10.141, 13.565], [4.908, 1.52, 18.624], [7.751, 3.671, 13.905]]}, "structure_after_r2SCAN": {"cell_angstrom": [10.5, 10.5, 30.0], "elements": "O O Si O Si O Si O O O O Si O Si O O Si O O O O O O Si O O O O Si O O O Si Si Si O O Si O O Si O Si O O Si Si O O Si O Si Si O Si Si O O O O O O O O O O O Si O O Si Si O O Hf Hf O O O Hf Hf O O O O Hf Hf O Hf O Hf Hf O O O O O O O Hf Hf O O O O O O O O O Hf Hf O O O Hf Hf O O Hf O Hf O O O O Hf O Hf Hf O Hf Hf O O O O O Hf O Hf O O O O O Th O O O O O O O O O Th Th Mo O O Th O O Th Th Mo O O O", "tags": "00001100111011010101000000110000100001011011001110101111010001100100101011122122111212212221211121221111211112211212122221222111222112221212122111111111111111111111111111", "positions_angstrom": [[2.664, 7.051, 7.551], [5.564, 3.476, 8.022], [6.219, 0.589, 7.052], [2.446, 10.055, 8.962], [2.274, 7.071, 14.841], [7.072, 9.862, 10.441], [6.163, 3.412, 6.521], [1.375, 8.033, 5.518], [5.273, 2.496, 12.842], [7.242, 8.119, 12.468], [10.453, 7.808, 12.098], [8.824, 4.387, 7.34], [5.711, 5.935, 12.457], [5.748, 2.836, 11.314], [7.292, 1.156, 8.164], [1.202, 5.71, 11.104], [5.41, 6.345, 6.028], [3.97, 6.883, 10.001], [6.736, 7.254, 5.719], [10.486, 10.077, 10.095], [0.376, 8.959, 7.769], [8.032, 5.595, 8.02], [9.531, 3.603, 8.58], [0.558, 3.048, 8.602], [3.46, 4.846, 8.6], [6.916, 9.828, 6.318], [1.382, 8.261, 15.494], [4.553, 3.646, 10.524], [0.179, 8.973, 6.171], [4.008, 6.889, 5.334], [3.392, 2.081, 8.622], [5.607, 4.732, 5.704], [0.689, 2.913, 11.607], [7.649, 8.38, 6.51], [3.836, 6.4, 8.478], [9.908, 4.815, 6.199], [5.872, 1.86, 6.055], [9.756, 0.454, 11.208], [5.21, 6.528, 7.627], [1.397, 7.942, 9.95], [8.348, 4.124, 12.32], [7.77, 8.082, 8.12], [7.016, 6.636, 11.804], [9.55, 6.83, 9.768], [9.162, 8.438, 5.872], [3.307, 0.58, 8.0], [8.105, 6.82, 9.058], [8.868, 10.107, 12.297], [3.772, 4.766, 14.019], [0.934, 4.253, 6.094], [6.961, 6.733, 10.199], [4.21, 3.451, 8.886], [7.279, 0.851, 9.764], [5.957, 1.569, 10.364], [1.055, 9.289, 9.179], [7.293, 9.688, 12.057], [0.987, 2.714, 5.472], [1.911, 3.465, 12.474], [1.383, 4.032, 7.623], [1.86, 5.415, 5.46], [4.829, 0.07, 7.748], [1.143, 2.95, 10.064], [8.672, 1.383, 10.402], [2.594, 0.757, 6.545], [7.766, 3.491, 6.54], [0.339, 1.36, 11.979], [0.278, 0.039, 5.664], [2.464, 6.873, 5.931], [6.322, 0.053, 13.03], [0.528, 1.597, 7.853], [0.341, 7.008, 10.749], [1.073, 1.298, 6.324], [10.824, 3.772, 20.709], [3.034, 0.295, 20.516], [6.661, 7.151, 19.275], [3.081, 8.94, 23.948], [1.611, 8.943, 22.554], [1.986, 11.063, 16.948], [9.582, 8.952, 22.347], [3.083, 1.938, 23.947], [9.421, 2.043, 20.205], [2.828, 5.608, 18.822], [5.485, 8.779, 18.731], [1.936, 0.192, 24.369], [1.063, 5.992, 14.434], [3.082, 5.436, 23.945], [0.499, 3.69, 22.832], [2.873, 2.014, 18.748], [8.336, 5.442, 23.932], [4.38, 7.189, 24.318], [5.745, 7.191, 22.842], [9.41, 5.353, 20.165], [4.379, 0.19, 24.323], [0.221, 2.38, 15.31], [2.554, 3.711, 16.964], [10.656, 7.319, 20.369], [9.582, 1.941, 22.35], [9.578, 7.323, 16.539], [1.614, 5.439, 22.549], [5.743, 0.191, 22.845], [4.228, 5.193, 20.347], [8.022, 6.796, 20.616], [5.017, 3.508, 16.376], [2.636, 8.786, 19.012], [4.328, 8.945, 22.362], [7.132, 3.665, 11.309], [8.655, 0.996, 17.09], [10.828, 2.006, 18.717], [8.32, 0.418, 19.882], [6.858, 8.942, 22.549], [5.746, 3.69, 22.842], [9.474, 9.057, 20.142], [10.793, 10.672, 20.694], [6.86, 1.939, 22.555], [5.464, 3.633, 20.715], [0.501, 7.191, 22.831], [1.599, 3.738, 18.978], [9.633, 7.194, 24.3], [7.19, 0.189, 24.367], [8.335, 8.942, 23.934], [9.586, 5.443, 22.347], [10.445, 0.759, 16.282], [1.935, 3.691, 24.369], [9.631, 0.194, 24.31], [4.332, 1.938, 22.361], [10.64, 9.396, 18.424], [1.65, 0.25, 19.04], [8.068, 8.593, 18.794], [8.337, 1.94, 23.938], [0.497, 0.194, 22.835], [4.38, 3.686, 24.318], [3.762, 1.833, 16.85], [4.353, 1.909, 20.212], [6.86, 5.442, 22.548], [7.19, 3.694, 24.363], [1.938, 7.188, 24.363], [5.127, 7.184, 20.742], [9.63, 3.692, 24.303], [4.243, 9.137, 20.254], [4.332, 5.437, 22.362], [4.247, 5.223, 17.133], [1.614, 1.942, 22.553], [7.192, 7.193, 24.362], [5.527, 0.201, 20.714], [9.813, 3.704, 11.872], [5.397, 5.541, 18.744], [6.981, 10.488, 17.939], [5.796, 6.083, 16.125], [10.692, 5.279, 18.532], [8.328, 5.76, 12.21], [2.949, 6.508, 16.241], [8.381, 3.678, 19.919], [7.78, 6.007, 17.946], [7.987, 6.324, 14.743], [5.217, 0.503, 15.681], [9.882, 9.98, 14.948], [1.187, 7.349, 17.933], [1.776, 3.76, 14.698], [4.762, 0.831, 13.946], [7.122, 8.578, 16.278], [3.087, 7.368, 13.5], [3.302, 5.82, 11.852], [2.952, 3.646, 20.492], [3.441, 1.986, 14.72], [5.962, 4.559, 14.439], [9.925, 8.003, 14.147], [7.791, 6.961, 16.395], [3.7, 10.196, 13.356], [5.188, 1.43, 18.314], [7.896, 3.645, 13.774]]}, "run_times": ["melt and quench of 2 cells with the learned potential PET-MAD, 64 runs (170 atoms): 2,316 to 6,025 s each on 4 vCPUs (AMD EPYC, Intel Xeon).", "r²SCAN relaxation, 127 runs (170 atoms): 137 to 1,621 s each on 16 vCPUs (AMD EPYC, Intel Xeon).", "HSE06 single point, 4 runs (170 atoms): 528 to 2,302 s each on 16 vCPUs (AMD EPYC, Intel Xeon)."]}